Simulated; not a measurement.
{"formula": "CeO2", "space_group": "Fm-3m", "property": "point defect", "of": {"defect": "interstitial O"}, "method": {"name": "r²SCAN supercell at one k-point, searched from several starting structures in PBEsol, relaxed in VASP, given its energies by single points in our DFT code, corrected for its size, and set against HSE06's band edges, with VASP's changes of energy in a larger supercell of 117 atoms", "program": "VASP 6.6.1 for the supercells' structures, with our DFT code for their energies, our DFT code for the band edges and the permittivity, and pydefect 0.10.1 for the correction", "known_error": "This sort of defect wasn't checked systematically, but donors' levels deeper than 0.1 eV were 0.4 eV from measured ones on average, and anion vacancies' 0.6 eV; formation energies were 0.5 eV off for Schottky and Frenkel pairs, nearly all in halides, and a like calculation of neutral oxygen vacancies was 0.8 eV off; those tests had no larger supercell. All those tests but the oxygen vacancies' had VASP's energies for the supercells, and not our DFT code's. The cells weren't relaxed again in our DFT code, which would usually change the energies only slightly. A capture's relaxation and emission peak are more sensitive to that."}, "notes": ["O₂ is taken as no richer than at 1000 K and 1 bar, and all else is at 0 K.", "The remaining notes are on the crystal's structure and ground state.", "The gap in r²SCAN is typically 20 to 30% too narrow, by our tests."], "caution": "Some of these results are doubtful; see the notes after them.", "values": {"host_band_gap_eV": 3.51, "stable_charges": [2, 0, -2], "further_charges_may_be_stable": true, "transition_levels": [{"charges": "+2/0", "above_valence_band_eV": 1.09, "below_conduction_band_eV": 2.42}, {"charges": "0/-2", "above_valence_band_eV": 2.2, "below_conduction_band_eV": 1.31}], "formation_energy_with_fermi_level_at_valence_band_top_eV": {"+4": 1.16, "+3": 0.76, "+2": 0.63, "+1": 1.81, "0": 2.8, "-1": 5.34, "-2": 7.2}, "formation_energy_with_fermi_level_in_mid_gap_eV": 2.8, "growth_for_these_energies": {"favours_the_defect": "most", "chemical_potentials_from_elements_at_0_K_eV": {"O": -1.1}, "in_equilibrium_with": ["O₂ gas at 1000 K and 1 bar"]}, "opposite_growth": {"chemical_potentials_from_elements_at_0_K_eV": {"O": -3.25}, "in_equilibrium_with": ["solid Ce₁₁O₂₀ from the Materials Project"], "adds_to_formation_energy_eV": 2.15}, "capture_of_a_carrier": {"charge_before": -2, "captures": "hole", "zero_phonon_line_eV": 1.86, "relaxation_energy_eV": 0.56, "mean_phonon_energy_meV": 42, "huang_rhys_factor": null, "classical_barrier_to_nonradiative_capture_eV": null, "emission_peak_if_radiative_eV": 1.31, "emission_width_at_300_K_eV": 0.44}}, "structure": {"cell": {"a": 5.438}, "sites": [["Ce", "4a", 0, 0, 0], ["O", "8c", 0.25, 0.25, 0.25]], "relaxed_in": "r²SCAN", "starting_structure": "a measured one from the Crystallography Open Database"}, "ground_state": {"method": "r²SCAN", "program": "our DFT code", "energy_above_hull_meV_per_atom": 0, "magnetic_order": "none"}, "notes_on_the_results": {"notes": ["Charges from +4 to −2 were calculated, in a supercell of 60 atoms whose images lie 10.2 Å apart. There, at one mean-value k-point, away from Γ, VASP relaxed 21 defect structures with PBEsol, and then, with r²SCAN, the best at each charge that the defect held. A relaxation stops, often at its first step in the second functional, once it is predicted to gain under 4 meV more in the first or 8 meV in the second, and that gain is counted. One that runs out of steps may have up to 50 meV left. The size correction (after Kumagai and Oba) uses a static permittivity of 29.", "Aligned by the mean electrostatic potential, HSE06's valence-band top lies 0.56 eV below r²SCAN's, and its conduction-band bottom 0.79 eV above r²SCAN's, whose gap is 2.16 eV with the supercell's settings. Unless it is said below, a deep level stays put while those edges move, so its depth changes by that edge's shift.", "The formation energies and levels are from single points in our DFT code with r²SCAN, at the same k-point, on the structures that VASP relaxed: the perfect cell's and the defect's at charges of +4, +3, +2, +1, 0, −1 and −2, and also as the trapped hole distorts it. The elements' energies are our DFT code's too, as the chemical potentials are. The structures, the spins, the orbitals that decide which states count, the changes in the larger supercell and the relaxation that follows a capture are VASP's. So are r²SCAN's own gap and band edges above.", "With r²SCAN, VASP also relaxed the states that are stable or nearly so in a larger supercell, of 117 atoms whose images lie 12.8 Å apart, and corrected them likewise. That changed their energies by −0.06 eV at +3, +0.04 eV at +2, 0.00 eV at +1, −0.01 eV at 0, +0.02 eV at −1 and +0.06 eV at −2. The results include those changes, while the structures, the relaxation that follows a capture and any other state's energy are the first cell's. Counting from the valence-band top, the first cell alone gave (+2/0) at 1.12 eV; (0/−2) at 2.16 eV.", "The level (+2/0) takes more than one electron at once, but there the charge +1 lies 0.09 eV higher, so near that a negative U isn't shown. The level (0/−2) takes more than one electron at once (negative U), and there the charge −1 lies 0.34 eV higher.", "At a charge of −2, it has 8 O at 2.49 Å and 6 Ce at 2.60 to 2.64 Å. At a charge of 0, it has 1 O at 1.46 Å. At a charge of +2, it has 2 O at 1.47 Å.", "From its element at 0 K, whatever else that would form, it costs 1.10 eV less.", "At a charge of −2 the defect can capture a hole from the valence-band top, which frees 1.86 eV. The atoms then move, by 2.2 amu^½ Å in mass-weighted distance, and give 0.56 eV to phonons, so the emission peaks at 1.31 eV. Of that relaxation, 0.17 eV is the correction for the cell's size, mostly for the ions' polarisation beyond it. The motion and its forces are only those within the cell. By the forces that set off that motion, the phonons' mean energy is 42 meV. That makes the band 0.36 eV wide at half its height in the cold, and 0.44 eV at 300 K. The classical barrier to capture and the Huang–Rhys factor are too sensitive to the small forces that were left on the initial structure to be given. Any error in HSE06's gap passes into these energies. This capture is at the level (−1/−2), 1.86 eV above the valence-band top and 1.65 eV below the conduction-band bottom. That isn't among the levels above, since the state at a charge of −1 misses being stable by 0.34 eV where it comes nearest. In that state, with one unpaired electron and 60% of the atoms' spin on one O, it has 8 O at 2.33 to 2.50 Å and 6 Ce at 2.66 to 2.70 Å. Stiff modes rule the phonons' mean energy, so a Huang–Rhys factor made from it would be a lower bound. In our tests in GaN, this method's emission peaks were 0.15 to 0.9 eV too low.", "Much of the conduction-band bottom lies on Ce, whose 4f levels r²SCAN misplaces, so the defect's levels are less sure than usual.", "At a charge of +4 and +3, where it isn't stable, the last carriers may be the band's own, which only so small a cell holds near the defect. Each charge's spin was chosen in PBEsol, at a k-point that splits degenerate levels, so a higher one may be the true one. Only the nearest neighbours are listed, so longer bonds may be left out. HSE06 often makes so wide a gap too narrow, by a few tenths of an eV or, in the widest, by over 2 eV, so levels may lie further from one edge or both than is given, and one just inside the true gap may be missed. The edges' error also passes into the formation energies of charged states, and of those with a shallow or localised carrier."]}, "run_times": {"this_property": ["Our DFT code, r²SCAN single point, 10 runs: from 2 s (3 atoms, 6×6×6 k-mesh) to 2.8 min (61 atoms, 1 k-point, spin-polarised, charged cell) on 4 vCPUs, summing to 18 min.", "Our DFT code, HSE06 single point with band energies (3 atoms, 6×6×6 k-mesh, bands at 4 k-points): 15 s on 16 vCPUs (AMD EPYC).", "Our DFT code, r²SCAN single point with band energies, 2 runs (3 atoms, 432 k-points): 2 s (bands at 30 k-points) and 3 s (bands at 4 k-points) on 4 vCPUs.", "Our DFT code, r²SCAN DFPT Γ-point phonons, permittivity and Born charges with their ground state (3 atoms, 7×7×7 k-mesh, 8×8×8 k-mesh for the field's response in a reduced basis, 12×12×12 k-mesh for the sum of the electric susceptibility): 41 s on 4 vCPUs (AMD EPYC).", "pydefect, finite-size charge corrections, 36 runs: 2 to 3 s each on 4 vCPUs, summing to 76 s.", "Its runs, timed or not, include those on the perfect crystal, and any on an element, but not those behind its hull of competing phases."]}}